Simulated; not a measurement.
{"formula": "KAlP2O7", "space_group": "P2_1/c", "property": "band gap under pressure", "method": {"name": "r²SCAN, from cells of slightly less and more volume with the shape and atoms relaxed, at 0 K", "program": "dft", "known_error": "In our tests of r²SCAN on nine mostly stiff crystals without moments, the gap's dE/d ln V was on average 1.0 eV from the measured one and its dE/dP 7 meV per GPa, though a soft crystal's error per GPa can be many times that."}, "notes": ["The remaining notes are on the crystal's structure and ground state.", "The gap in r²SCAN is typically 20 to 30% too narrow, by our tests."], "structure": {"cell": {"a": 7.336, "b": 9.673, "c": 8.065, "beta": 106.99}, "sites": [["K", "4e", 0.1785, 0.1807, 0.0561], ["Al", "4e", 0.2369, 0.5998, 0.2607], ["P", "4e", 0.1291, 0.5961, 0.8326], ["P", "4e", 0.4373, 0.6328, 0.6897], ["O", "4e", 0.0169, 0.5034, 0.2766], ["O", "4e", 0.0866, 0.74, 0.7552], ["O", "4e", 0.1482, 0.5915, 0.0216], ["O", "4e", 0.3211, 0.6048, 0.5052], ["O", "4e", 0.3305, 0.5489, 0.8084], ["O", "4e", 0.3635, 0.0725, 0.7639], ["O", "4e", 0.4448, 0.7163, 0.2458]], "relaxed_in": "r²SCAN", "starting_structure": "a measured one from the Crystallography Open Database"}, "values": {"gap_slope_with_pressure_meV_per_GPa": 60.0, "gap_slope_with_log_volume_eV": -4.14, "least_direct_gap_slope_with_log_volume_eV": -5.31, "hydrostatic_bulk_modulus_GPa": 68.9}, "ground_state": {"method": "r²SCAN", "program": "dft", "energy_above_hull_meV_per_atom": 0, "band_gap_eV": 6.19, "magnetic_order": "none"}, "notes_on_the_results": {"notes": ["With 2% less and more volume (steps of 0.02 in ln V), and the shape and atoms relaxed, the pressure changes by +1.43 and −1.32 GPa, which is a bulk modulus of 68.9 GPa. Each 1% of volume changes a by 0.45%, b by 0.26% and c by 0.30%, and the angles too.", "The r²SCAN gap changes by +82 meV when squeezed and by −84 meV when stretched, so dE/d ln V is −4.14 eV and dE/dP is 60.0 meV per GPa.", "The least direct gap changes by +105 meV when squeezed and by −107 meV when stretched, so its dE/d ln V is −5.31 eV and its dE/dP is 77.1 meV per GPa."]}, "run_times": {"this_property": ["r²SCAN relaxation in a fixed cell, 7 runs (44 atoms, 72 k-points): from 41 s (2 steps) to 2.3 min (6 steps) on 16 vCPUs (Intel Xeon), summing to 10 min.", "r²SCAN single point with band energies, 3 runs (44 atoms, 20 k-points): from 42 s (bands at 29 k-points) to 57 s (bands at 73 k-points) on 16 vCPUs (Intel Xeon), summing to 2.6 min.", "Together these used 3.4 vCPU-hours."]}}